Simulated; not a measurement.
{"formula": "Ti2MnB2", "space_group": "P4/mbm", "property": "plasma frequency and Fermi velocity", "method": {"name": "r²SCAN", "program": "The DFT code and BoltzTraP2 26.3.1", "known_error": "In our tests on 28 metals, its plasma frequencies missed the measured ones by 13% in the median and were mostly too high, most of all in the magnets Fe and FeSn, at 1.7 and 2.6 times the measured."}, "notes": ["BoltzTraP2 interpolated the bands from 200 irreducible k-points. The sums over the Fermi surface are at 300 K, without spin–orbit coupling. The plasma frequency is Drude's, unscreened. All electrons are taken to have one mean free path λ, which isn't calculated. Correlations that make electrons heavier are left out."], "structure": {"cell": {"a": 5.752, "c": 3.123}, "sites": [["Ti", "4g", 0.1828, 0.6828, 0], ["Mn", "2b", 0, 0, 0.5], ["B", "4h", 0.3907, 0.8907, 0.5]], "relaxed_in": "r²SCAN", "starting_structure": "a calculated one, made by putting other elements into a structure from the Materials Project or the Crystallography Open Database and relaxing it with the learned potential PET-OMat"}, "values": {"plasma_frequency_eV": 3.31, "rms_fermi_velocity_1e5_m_per_s": 4.16, "resistivity_times_mean_free_path_1e-16_ohm_m2": 19.3, "lowest_plasma_frequency_eV": 2.52, "highest_plasma_frequency_eV": 4.48, "resistivity_times_mean_free_path_along_best_axis_1e-16_ohm_m2": 10.5, "resistivity_times_mean_free_path_along_worst_axis_1e-16_ohm_m2": 33.1}, "ground_state": {"method": "r²SCAN", "program": "dft", "energy_above_hull_meV_per_atom": 0, "magnetic_order": "none"}, "notes_on_the_results": {"notes": ["The plasma frequency is 2.52 eV in the ab plane and 4.48 along c, with a root mean square of 3.31. On their own k-mesh, these sums have 0.25 states per eV and atom at the Fermi level.", "The resistivity times λ is 33.1 × 10⁻¹⁶ Ω m² in the ab plane and 10.5 along c, with a harmonic mean of 19.3."]}, "run_times": {"this_property": ["r²SCAN single point with band energies (10 atoms, 400 k-points, bands at 84 k-points): 12 s on 4 vCPUs (AMD EPYC).", "r²SCAN single point with band energies, 2 runs (10 atoms, 400 k-points): 8 s (bands at 200 k-points) and 9 s (bands at 320 k-points) on 16 vCPUs (AMD EPYC).", "BoltzTraP2, band interpolation and Boltzmann transport, 2 runs (10 atoms, 7 bands): 3 s (84 irreducible k-points) and 3 s (200 irreducible k-points) on 4 vCPUs (Intel Xeon).", "Together these used 5.7 vCPU-minutes."]}}